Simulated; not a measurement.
{"formula": "LaAu2F8", "space_group": "I422", "property": "Bader charges", "method": {"name": "r²SCAN, with Bader's analysis of the density", "program": "our DFT code", "known_error": "In our tests on over 100 crystals, our DFT code's and VASP's mean charges of an element differed by 0.01 e in the median, and by about 0.3 e at most, in perchlorates, where our DFT code's match a calculation with all the electrons."}, "notes": ["A Bader charge is not an oxidation state: in a salt it's usually smaller, and in an alloy it also counts how the atoms share the space.", "Our own script averages the atoms' charges, and gives any maximum of the density on a bond between two like atoms of a non-metal or metalloid to those atoms.", "Electrons between the atoms, as in an electride, count as an atom's unless the density has a maximum there.", "The values leave out spin–orbit coupling.", "The remaining notes are on the crystal's structure and ground state.", "Without a U, r²SCAN can turn an insulating oxide or halide with moments into a metal.", "r²SCAN can give a metal moments that are too large, or that the real one lacks, and can choose the wrong order."], "caution": "The crystal's structure or ground state is in some doubt; see the notes after the results.", "values": {"mean_charges_e": {"La": 2.41, "Au": 1.38, "F": -0.65}, "mean_basin_volumes_Å3": {"La": 17.9, "Au": 18.4, "F": 14.9}}, "structure": {"cell": {"a": 5.736, "c": 11.115}, "sites": [["La", "2a", 0, 0, 0], ["Au", "4d", 0, 0.5, 0.25], ["F", "16k", 0.1635, 0.3124, 0.8781]], "relaxed_in": "r²SCAN", "starting_structure": "a calculated one from the Alexandria database"}, "ground_state": {"method": "r²SCAN", "program": "our DFT code", "energy_above_hull_meV_per_atom": 95, "magnetic_order": "ferromagnetic", "kind_of_order_is_decided_in_this_method": false}, "notes_on_the_results": {"notes": ["The basins leave out 5% of the cell, where the density is under 0.001 electrons per bohr³.", "The remaining notes are on the crystal's structure and ground state.", "The magnetic order is undecided, since the lowest states are too close to rank with confidence.", "The ground state's Fermi level lies about 0.3 eV above a gap of about 1.6 eV, with 1 electron between them for every 11 atoms, and about 0.2 eV below a gap of about 0.4 eV, with 1 hole between them for every 11 atoms."]}, "run_times": {"this_property": ["Our DFT code, r²SCAN single point with Bader charges (11 atoms, 600 k-points, spin-polarised): 19 s on 16 vCPUs (AMD EPYC)."]}}